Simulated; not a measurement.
{"formula": "Cs3Sm2AcTe6", "space_group": "C2/m", "property": "band gap", "method": {"name": "HSE06, without phonons or spin–orbit coupling, but for the values that name the coupling", "program": "our DFT code", "known_error": "In our tests on six semiconductors with 4f electrons in the core, HSE06's gap was narrower than the measured one, mostly an edge of absorption, by 0.35 eV on average and by up to 0.6."}, "notes": ["HSE06's band edges were sought on its k-mesh, at points where the ground state's bands lie at or near their edges, and where its own levels pointed to a narrower gap. So a place that symmetry doesn't fix is usually taken from those bands, and is only rough.", "Real 4f levels can lie within the gap, and absorb light below it.", "Coordinates of k are in the reciprocal axes of the conventional cell.", "The remaining notes are on the crystal's structure and ground state.", "Sm is calculated as trivalent, with its 4f electrons held in the core, so their moment and levels are left out. Its PAW file is pslibrary's, regenerated with an added f projector that was set by agreement with VASP.", "Sm's empty 4f level may really lie below the conduction band, and narrow the gap.", "The ground state's values with spin–orbit coupling are our DFT code's without it, plus the changes that VASP finds in r²SCAN, since our DFT code can't add it with our PAW files that hold 4f electrons in the core."], "caution": "The crystal's structure or ground state is in some doubt; see the notes after the results.", "values": {"band_gap_eV": 2.1, "gap_type": "indirect", "valence_top_at": "Γ", "conduction_bottom_at": "zone-boundary point k = (0, 1, 0)", "least_direct_gap_eV": 2.56, "least_direct_gap_at": "near k = (0.5, 0.34, −0.46)", "band_gap_with_spin_orbit_eV": 1.81, "least_direct_gap_with_spin_orbit_eV": 2.42}, "structure": {"cell": {"a": 8.092, "b": 14.015, "c": 9.277, "beta": 106.93}, "sites": [["Cs", "2a", 0, 0, 0], ["Cs", "4g", 0, 0.3378, 0], ["Sm", "4h", 0, 0.1672, 0.5], ["Ac", "2d", 0, 0.5, 0.5], ["Te", "4i", 0.2176, 0, 0.6964], ["Te", "8j", 0.2402, 0.3261, 0.6986]], "relaxed_in": "r²SCAN+rVV10", "starting_structure": "a calculated one from the Alexandria database"}, "ground_state": {"method": "r²SCAN+rVV10", "program": "our DFT code", "energy_above_hull_meV_per_atom": 6, "band_gap_eV": 1.73, "band_gap_with_spin_orbit_eV": 1.44, "magnetic_order_without_4f_moments": "none"}, "notes_on_the_results": {"notes": ["The gap with spin–orbit coupling is HSE06's, less the 0.29 eV that the coupling takes from the gap in VASP's r²SCAN on this structure. That is only an estimate, and may be too wide, since VASP's band edges weren't searched for. The least direct gap with it is estimated in the same way. The coupling can't be added in our DFT code, since our PAW files with 4f electrons in the core are only scalar-relativistic.", "The remaining notes are on the crystal's structure and ground state.", "The ground state's band edges weren't searched for again with spin–orbit coupling, so its gap with that may be too wide."]}, "run_times": {"this_property": ["Our DFT code, HSE06 single point with band energies (12 atoms, 3×3×3 k-mesh, bands at 7 k-points): 14 min on 32 vCPUs (Intel Xeon)."]}}